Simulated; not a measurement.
{"formula": "Co2Pt", "space_group": "C2/m", "property": "magnetocrystalline anisotropy and orbital moments", "method": {"name": "r²SCAN with spin–orbit coupling, in the projected form, by second variation, summed by tetrahedra, without the spins' canting", "program": "dft", "known_error": "On 20 ferromagnetic metals in our tests, given their measured structures and orders, it had the measured easy direction for 16 and the anisotropy constant within a factor of two for 10, but another order can reverse its sign. r²SCAN has no unique form for spins that can tilt. On 60 random magnets with small cells, in the DFT code but with smearing, older PAW data and coarser k-meshes, the spin–orbit part in its multicollinear form, which we trust less, differed from the projected form's by a median of 21%, and had the other sign for 6."}, "notes": ["The anisotropy field is 2K/M, the magnetic hardness is √(K/μ₀M²), and the bound on the energy product is for a coercivity as large as that field.", "With so heavy an element, second variation can be a third off a self-consistent result.", "The anisotropy is for 0 K, and includes the dipolar energy. We haven't tested the orbital moments against measurements.", "An element's sites are numbered as they come in the structure.", "The remaining notes are on the crystal's structure and ground state.", "r²SCAN puts the magnetic metals Cr, Fe and Co too low in energy beside many of their compounds, so one that has been made can seem unstable, most of all where that element is among its competing phases.", "r²SCAN can give a metal moments that are too large, or that the real one lacks, and can choose the wrong order."], "structure": {"cell": {"a": 8.197, "b": 3.702, "c": 5.22, "beta": 107.31}, "sites": [["Co", "2a", 0, 0, 0], ["Co", "2c", 0, 0, 0.5], ["Co", "4i", 0.3314, 0, 0.1619], ["Pt", "4i", 0.3398, 0, 0.6778]], "relaxed_in": "r²SCAN", "starting_structure": "a calculated one from the Alexandria database"}, "values": {"anisotropy_constant_MJ_per_m3": 1.21, "anisotropy_energy_meV_per_magnetic_atom": 0.14, "easy_axis": "[−0.70 0 1]", "hard_axis": "[0.61 0 1]", "direction_is_clear_of_the_k_point_error": true, "anisotropy_field_T": 2.3, "magnetic_hardness_parameter": 0.92, "bound_on_the_energy_product_kJ_per_m3": 362, "spin_magnetisation_T": 1.35, "orbital_moments_μB": {"spins along [−0.70 0 1]": {"Co1": 0.045, "Co2": 0.089, "Co3": 0.079, "Pt": 0.089}, "spins along b": {"Co1": 0.075, "Co2": 0.084, "Co3": 0.075, "Pt": 0.099}}}, "ground_state": {"method": "r²SCAN", "program": "dft", "energy_above_hull_meV_per_atom": 47, "magnetic_order": "ferromagnetic"}, "notes_on_the_results": {"notes": ["Spin–orbit coupling is added to the collinear state by second variation. In r²SCAN the spin moments within atomic spheres are Co1 2.02, Co2 2.13, Co3 2.17, Pt 0.37 μB. The magnetic atoms are taken to be those of Co1, Co2 and Co3.", "The easiest direction is [−0.70 0 1]. Spins along b cost 0.143 meV per magnetic atom more, and along [0.61 0 1], the hardest, 0.368. The barrier between the first two is K = 1.21 MJ/m³, to within about 0.13 from the k-points and how they are summed.", "In meV per magnetic atom, the energy along b less that along [−0.70 0 1] is made of +0.162 from spin–orbit coupling in second variation with smearing, −0.013 from removing the smearing and −0.006 from the dipolar fields between the atoms (without a sample's shape). Half the change in each element's spin–orbit energy is Co −0.199, Pt +0.316. That splits what two elements cause together equally between them, and would add up to the first part if second order were exact.", "Orbital moments are means over a site's atoms, projected on orthogonalised (Löwdin) atomic orbitals, in second variation, and positive where parallel to the atom's spin.", "The dipolar part is summed over the spin density of the run without spin–orbit coupling. It leaves out each atom's field on itself, taking an atom to be all the points that lie nearest to it.", "In its projected form, r²SCAN sees the spin density only along the direction that is being tested, so a tilt of the spins away from that direction has no exchange field. Symmetry lets the spins cant when they lie along some of these directions. The projected form leaves out the energy of that canting, which can exceed the whole anisotropy, and reverse its sign.", "The finest k-mesh has 14,580 points. The directions' energies are summed on it by tetrahedra, which have no smearing but converge more slowly with the k-mesh. The density, the spin and orbital moments and the elements' shares have a Gaussian smearing of 0.1 eV. The PAW data and the cutoff, of 627 eV, are the defaults of the DFT code.", "The remaining notes are on the crystal's structure and ground state.", "Another structure of this formula, one from Alexandria in space group Pnma, lies 6 meV per atom below the crystal."]}, "run_times": {"this_property": ["r²SCAN single point (6 atoms, 540 k-points, spin-polarised): 90 s on 4 vCPUs (Intel Xeon).", "NumPy and SciPy, dipolar sum over the spin density: 5 s on 4 vCPUs (Intel Xeon).", "r²SCAN single point with force-theorem magnetic anisotropy, continued from the converged state, 2 runs (6 atoms, 540 k-points, spin-polarised): 11 min (4,320-point k-mesh for the non-self-consistent bands) and 31 min (14,580-point k-mesh for the non-self-consistent bands) on 4 vCPUs (Intel Xeon).", "Together these used 2.8 vCPU-hours."]}}